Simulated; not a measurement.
{"formula": "Ti2NiZn3", "space_group": "P6/mmm", "property": "plasma frequency and Fermi velocity", "method": {"name": "r²SCAN", "program": "The DFT code and BoltzTraP2 26.3.1", "known_error": "In our tests on 28 metals, its plasma frequencies missed the measured ones by 13% in the median and were mostly too high, most of all in the magnets Fe and FeSn, at 1.7 and 2.6 times the measured."}, "notes": ["BoltzTraP2 interpolated the bands from 1716 irreducible k-points. The sums over the Fermi surface are at 300 K, without spin–orbit coupling. The plasma frequency is Drude's, unscreened. All electrons are taken to have one mean free path λ, which isn't calculated. Correlations that make electrons heavier are left out.", "These are the figures of the magnetic order that is given, and can change much with that order.", "The remaining notes are on the crystal's structure and ground state.", "r²SCAN can give a metal moments that are too large, or that the real one lacks, and can choose the wrong order."], "values": {"plasma_frequency_eV": 3.16, "rms_fermi_velocity_1e5_m_per_s": 3.03, "resistivity_times_mean_free_path_1e-16_ohm_m2": 15.9, "lowest_plasma_frequency_eV": 2.44, "highest_plasma_frequency_eV": 4.24, "resistivity_times_mean_free_path_along_best_axis_1e-16_ohm_m2": 9.27, "resistivity_times_mean_free_path_along_worst_axis_1e-16_ohm_m2": 24.9, "spin_polarisation_of_current_percent": 13}, "structure": {"cell": {"a": 8.394, "c": 2.786}, "sites": [["Ti", "1a", 0, 0, 0], ["Ti", "3f", 0.5, 0, 0], ["Ni", "2d", "1/3", "2/3", 0.5], ["Zn", "6m", 0.1683, 0.3366, 0.5]], "relaxed_in": "r²SCAN", "starting_structure": "a calculated one from the Alexandria database"}, "ground_state": {"method": "r²SCAN", "program": "dft", "energy_above_hull_meV_per_atom": 96, "magnetic_order": "ferrimagnetic"}, "notes_on_the_results": {"notes": ["The plasma frequency is 2.44 eV in the ab plane and 4.24 along c, with a root mean square of 3.16.", "The resistivity times λ is 24.9 × 10⁻¹⁶ Ω m² in the ab plane and 9.27 along c, with a harmonic mean of 15.9.", "The mean plasma frequency is 2.38 eV for the majority spin and 2.08 eV for the minority spin, which add in squares. In these sums the two spins have 0.36 and 0.23 states per eV and atom, with root-mean-square velocities of 2.92 and 3.20 × 10⁵ m/s. With one relaxation time, the current's spin polarisation is 13%, in favour of the majority spin."]}, "run_times": {"this_property": ["r²SCAN single point with band energies, 11 runs (12 atoms, 648 k-points, spin-polarised): from 15 s (bands at 63 k-points) to 40 s (bands at 572 k-points) on 16 vCPUs, summing to 5.5 min.", "BoltzTraP2, band interpolation and Boltzmann transport, 5 runs (12 atoms): from 5 s (18 bands, 63 irreducible k-points) to 49 s (19 bands, 1,716 irreducible k-points) on 4 vCPUs, summing to 79 s.", "Together these used 94 vCPU-minutes."]}}